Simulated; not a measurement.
{"formula": "CaLaSi2", "space_group": "Pmc2_1", "property": "orbital make-up of the electronic states", "method": {"name": "r²SCAN, with Löwdin's projections of the states", "program": "our DFT code", "known_error": "In our tests on 61 crystals, our DFT code and VASP agreed within 0.05 eV on a centre and 1 point on a share nine times in ten, but another choice of orbitals often changes a share by 10 to 60% of itself, and typically moves a centre by 0.1 eV, or by 0.3 for an early metal's d and 0.7 for a metal's p."}, "notes": ["Our DFT code projects the states on free atoms' orbitals, made orthogonal by Löwdin's method, and our own script averages over energy, so counts and shares are approximate.", "A shell's centre is the mean energy of the middle 80% of its filled states, over all its element's atoms, and its marks are the means around their 10% and 90% points. Its count includes its share of the bonds, so a formally empty shell has one too.", "Energies are from the Fermi level, and states are counted down to −12 eV, or −17 for La 5d and Si 3p. A shell may have gaps between its marks, so its centre is a mean and needn't be a level. Weight in a distant band can pull a mark far out, and the centre too.", "Densities of states are of both spins, and are converged to about 5%, except beside narrow peaks and in dips. Those at the Fermi level are averaged over about 0.1 eV, so beside a steep edge they take in its tail.", "The rest of the states lies in shells that aren't named, such as most elements' outer s, or in no orbital, as between the atoms. Most metals' empty p shells aren't projected on, so their neighbours' counts and shares take in part of that weight.", "The empty d shell of Ca is projected on for the shares, and not for the counts.", "The d shells of Ca and La are wide enough to take in part of the neighbours' states, so their weight in the filled states and at the Fermi level can be too high.", "The f shell of La is empty in the free atom, so its count is mixed in from other states, and its weight in the filled states and at the Fermi level depends much on the projection."], "caution": "The crystal's structure or ground state is in some doubt; see the notes after the results.", "values": {"filled_shells": {"La 5d": {"electrons_per_atom": 2.4, "centre_eV": -2.11, "lower_mark_eV": -6.6, "upper_mark_eV": -0.3}, "La 4f": {"electrons_per_atom": 0.1, "centre_eV": -1.75, "lower_mark_eV": -5.1, "upper_mark_eV": -0.2}, "Si 3p": {"electrons_per_atom": 3.1, "centre_eV": -2.76, "lower_mark_eV": -6.1, "upper_mark_eV": -1.1}}, "states_at_the_fermi_level_per_eV_per_atom": 0.58, "mean_states_per_eV_per_atom_in_ranges_from_the_fermi_level": {"−1.5 to 0 eV": 0.43, "−0.3 to 0 eV": 0.42, "0 to 0.3 eV": 0.69, "0 to 1.5 eV": 0.65}, "shares_at_the_fermi_level_percent": {"La 5d": 44, "Si 3p": 21, "Ca 3d": 20, "La 4f": 4, "the rest": 12}, "states_at_the_fermi_level_per_eV_per_atom_of_its_element": {"Ca 3d": 0.46, "La 5d": 1.01, "La 4f": 0.086, "Si 3p": 0.24}}, "structure": {"cell": {"a": 3.952, "b": 5.924, "c": 8.455}, "sites": [["Ca", "2a", 0, 0.1364, 0], ["La", "2b", 0.5, 0.3547, 0.3613], ["Si", "2a", 0, 0.3716, 0.6474], ["Si", "2b", 0.5, 0.1383, 0.7128]], "relaxed_in": "r²SCAN", "starting_structure": "a calculated one from the Alexandria database"}, "ground_state": {"method": "r²SCAN", "program": "our DFT code", "energy_above_hull_meV_per_atom": 37, "magnetic_order": "ferromagnetic", "kind_of_order_is_decided_in_this_method": false}, "notes_on_the_results": {"notes": ["Within 1.5 eV of the Fermi level the density of states, per eV and atom and averaged over about 0.1 eV, is highest (0.89) at +1.45 eV. Within 1.5 eV of the Fermi level it is lowest (0.30) at −0.75 eV.", "The remaining notes are on the crystal's structure and ground state.", "The magnetic order is undecided, since a rougher run with opposed spins, which are slight within the atomic spheres, ended near or below parallel spins and wasn't followed up. DFT often gives a metal weak moments that the real one lacks, so this one's may not be real."]}, "run_times": {"this_property": ["Our DFT code, r²SCAN single point with density of states, 4 runs (8 atoms, 1,496-point k-mesh for the density of states, spin-polarised): from 68 s (270 k-points) to 2.4 min (882 k-points) on 16 vCPUs (AMD EPYC), summing to 6.7 min.", "Of these, the runs added for the analysis of the shells (methods run: r²SCAN) used 57 vCPU-minutes.", "Of these, the runs added for the analysis of the Fermi level (methods run: r²SCAN) used 51 vCPU-minutes.", "A calculation may also rest on runs that weren't added for it."]}}